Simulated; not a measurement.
{"formula": "Y3CoO6", "space_group": "Cmc2_1", "property": "surface energy and band edges", "of": {"face": "(2 2 1)", "terminations": ["O, with O at 0.10 Å, O at 0.33 Å, O at 0.54 Å and YCoO at 0.67 Å beneath it as cut", "O, with O at 0.32 Å and O at 0.50 Å beneath it as cut"]}, "method": {"name": "r²SCAN+U (U = 2.3 eV on Co) on a slab", "program": "dft"}, "notes": ["The cut breaks 15.4 Y–O (2.19 to 2.63 Å) and 1.1 Co–O (1.92 Å) bonds per nm², for the two new faces together.", "The slab's two sides differ, so its energy and stress are their means, and any pair of numbers is in the order of the terminations.", "With a U, the d or f electrons at a face may have several states, and no other was sought.", "The slab is bare and stoichiometric. A learned potential (PET-OMat) chose its cut.", "The remaining notes are on the crystal's structure and ground state.", "In our tests on oxides, the gap in r²SCAN with a U missed measured ones by 0.5 eV on average, and was about as often too wide as too narrow.", "r²SCAN+U can choose the wrong magnetic order, or give one to a crystal that really has none."], "caution": "Some of these results are doubtful; see the notes after them.", "structure": {"cell": {"a": 8.851, "b": 11.069, "c": 5.413}, "sites": [["Y", "4a", 0, 0.1025, 0], ["Y", "8b", 0.1964, 0.3918, 0.0504], ["Co", "4a", 0, 0.3142, 0.579], ["O", "4a", 0, 0.2841, 0.2483], ["O", "4a", 0, 0.4589, 0.7486], ["O", "8b", 0.1567, 0.2368, 0.766], ["O", "8b", 0.1606, 0.017, 0.2767]], "relaxed_in": "r²SCAN+U (U = 2.3 eV on Co)", "starting_structure": "a calculated one from the Alexandria database", "slab": {"atoms": 120, "thickness_A": 17.5, "surface_cell": {"a": 7.09, "b": 12.94, "gamma": 83.1}}}, "values": {"mean_surface_energy_J_per_m2": null, "ionisation_energy_eV": null, "electron_affinity_eV": null}, "ground_state": {"method": "r²SCAN+U", "program": "dft", "energy_above_hull_meV_per_atom": 28, "magnetic_order": "ferromagnetic"}, "notes_on_the_results": {"notes": ["Those differ slightly, which adds to the error of any difference between the runs, and can by itself fail a check.", "As cut, the slab has an electric field inside, from a polar cut or from charge that passes between its sides, and it wasn't relaxed. Another termination of this face needn't have one. Such a field tilts a slab's levels, and makes its energy depend on its thickness. So its figures are unreliable, and none is given as a value."], "on_the_method": {"known_error": "None applies, since it gives no value."}}, "run_times": {"this_property": ["The learned potential PET-OMat, first guess at the structure, which DFT may not use (20 atoms): 10 s on 4 vCPUs (AMD EPYC).", "The learned potential PET-OMat, screening and relaxations of candidate slabs, 5 runs: from 77 s (at most 96 atoms, 1 face) to 5.9 min (at most 96 atoms, 11 faces) on 16 vCPUs (AMD EPYC), summing to 18 min.", "r²SCAN+U relaxation in a fixed cell, 10 runs (spin-polarised): from 41 s (20 atoms, 48 k-points, 5 steps) to 16 min (100 atoms, 6 k-points, cell with vacuum, 9 steps) on 16 vCPUs, summing to 34 min.", "r²SCAN+U single point, 4 runs (20 atoms, spin-polarised): from 41 s (48 k-points) to 77 s (54 k-points) on 4 vCPUs (Intel Xeon), summing to 3.9 min.", "r²SCAN+U single point, 11 runs (spin-polarised): from 28 s (40 atoms, 6 k-points, cell with vacuum) to 9.2 min (20 atoms, 920 k-points) on 16 vCPUs (Intel Xeon), summing to 24 min.", "r²SCAN+U single point (120 atoms, 40 k-points, spin-polarised, cell with vacuum): 29 min on 32 vCPUs (Intel Xeon).", "r²SCAN+U single point with band energies, 3 runs (spin-polarised, cell with vacuum): from 6.9 min to 7.5 min (both of those: 60 atoms, 12 k-points, bands at 29 k-points) on 16 vCPUs (Intel Xeon), summing to 22 min.", "r²SCAN+U single point with band energies (20 atoms, 36 k-points, bands at 1 k-point, spin-polarised): 34 s on 4 vCPUs (Intel Xeon).", "HSE06 single point with band energies (20 atoms, 36 k-points, bands at 2 k-points, spin-polarised): 99 s on 16 vCPUs (Intel Xeon).", "HSE06 single point, 2 runs (40 atoms, 6 k-points, spin-polarised, cell with vacuum): 73 to 94 min each on 16 vCPUs (Intel Xeon).", "r²SCAN+U single point (120 atoms, 6 k-points, spin-polarised, cell with vacuum): 32 min on 32 vCPUs (Intel Xeon).", "HSE06 single point, unfinished (60 atoms, 6 k-points, spin-polarised, cell with vacuum): 20 h on 16 vCPUs (Intel Xeon).", "Together these used 424 vCPU-hours.", "These runs were for 5 cuts of its faces together."]}}